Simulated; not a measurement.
{"formula": "DyNiSb", "space_group": "F-43m", "property": "each d shell's own U and V, and the gap and moments with them", "method": {"name": "linear response for U and V, starting from the crystal as relaxed in r²SCAN", "program": "dft", "settings": {"element": "Ni"}, "run_in": "PBEsol+U+V", "as_run": ["Linear response in the DFT code, in PBEsol, gives this crystal no U. Ni has a full d shell, with every orbital at least 89% filled, and a full shell barely responds to a shift of its levels, so that a U from it would mean nothing."], "in_general": "U, the repulsion within a d shell, and V, that with the ligands' p shells, come from their occupations' response to shifted levels, self-consistently in PBEsol, on the ground state's structure and magnetic order. A U belongs to its functional and orbitals, here the 2+ ions'. Gaps missed measured ones by 0.7 eV on average. A 3d oxide's valence top can be falsely O p, as in LiCoO₂. The DFT code calculates the states, their responses and each U and V. Our own scripts take means, gaps and orbitals' shares from its outputs, and the middle of any V that it gives only as a range.", "caveats": ["Our PAW files hold the 4f electrons of Dy in the core, as those of a trivalent ion, so its 4f moments and levels are left out unless a method treats that shell by name."]}, "values": {"mean_U_by_linear_response_in_eV": null, "mean_V_to_the_ligands_by_linear_response_in_eV": null, "band_gap_by_PBEsol+U+V_in_eV": null, "largest_moment_of_an_atom_by_PBEsol+U+V_in_μB": null, "d_share_of_the_valence-band_top_by_PBEsol+U+V_in_%": null}, "structure": {"cell": {"a": 6.309}, "sites": [["Dy", "4a", 0, 0, 0], ["Ni", "4c", 0.25, 0.25, 0.25], ["Sb", "4b", 0.5, 0.5, 0.5]], "relaxed_in": "r²SCAN", "starting_structure": "a measured one from the Crystallography Open Database"}, "notes_on_the_results": {"notes": ["Linear response in the DFT code, in PBEsol, gives this crystal no U. Ni has a full d shell, with every orbital at least 89% filled, and a full shell barely responds to a shift of its levels, so that a U from it would mean nothing."]}, "run_times": {"this_calculation": ["PBEsol+U+V ground state (3 atoms, 3×3×3 k-mesh): 2 s on 4 vCPUs (Intel Xeon)."]}}